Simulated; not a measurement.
{"formula": "RuGe", "space_group": "P2_13", "property": "relaxed structure and ground state", "method": {"name": "SCAN", "program": "VASP 6.6.1", "in_general": "The crystal is relaxed with density functional theory in VASP, a plane-wave PAW code, using SCAN, a meta-GGA functional, with spin. DFT starts from a learned potential's guess (PET-MAD or PET-OMat) where that lies near the starting structure, and from the starting structure too where the guess goes far. A few collinear magnetic orders are tried wherever a moment survives, and the relaxation keeps the starting symmetry unless such an order lowers it. All this is at 0 K, for perfectly ordered crystals, without zero-point energy, spin–orbit coupling, a Hubbard U or long-range dispersion forces. VASP gives the energies, forces and stresses, and our own optimiser moves the atoms and the cell, with the stress corrected for the finite cutoff."}, "structure": {"cell": {"a": 4.829}, "sites": [["Ru", "4a", 0.3733, 0.3733, 0.3733], ["Ge", "4a", 0.664, 0.664, 0.664]], "relaxed_in": "SCAN", "starting_structure": "a calculated one from the Materials Project", "before_relaxation": {"space_group": "P2_13", "cell": {"a": 4.857}, "sites": [["Ru", "4a", 0.3725, 0.3725, 0.3725], ["Ge", "4a", 0.664, 0.664, 0.664]]}}, "values": {"volume_Å3_per_atom": 14.07, "density_g_per_cm3": 10.25, "formation_energy_eV_per_atom": -0.358, "band_gap_eV": 0.22, "least_direct_gap_eV": 0.31, "magnetic_order": "none"}, "notes_on_the_results": {"notes": ["Relaxed RuGe: space group P2_13, 8 atoms in the primitive cell, 14.07 Å³ per atom, 10.25 g/cm³", "Neighbours: Ru has 7 Ge (1 at 2.43, 3 at 2.46 and 3 at 2.79 Å) and 6 Ru at 2.96 Å. Ge has 7 Ru (1 at 2.43, 3 at 2.46 and 3 at 2.79 Å). The shortest Ge–Ge distance is 3.00 Å.", "Formation energy: −0.358 eV per atom, from hcp Ru (space group P6_3/mmc) and Ge (space group Fd-3m).", "Magnetism: no moments survive from a start with parallel spins.", "Band gap (SCAN): 0.22 eV, indirect, from a point near k = (0.25, 0, 0) to a point near k = (0.34, 0.16, 0). At their nearest, the two edges' k-points lie 0.24 Å⁻¹ apart. The least direct gap is 0.31 eV, at a point near k = (0.35, 0.02, 0.02). Here k is in the reciprocal axes of the conventional cell."]}, "run_times": {"this_calculation": ["VASP, SCAN single point, 3 runs (8 atoms): from 3.1 min (54 k-points, spin-polarised, light settings) to 5.8 min (256 k-points) on 4 vCPUs (AMD EPYC), summing to 13 min.", "The learned potential PET-OMat, finite-difference Hessian to precondition DFT's relaxation (8 atoms): 9 s on 4 vCPUs (AMD EPYC).", "VASP, SCAN relaxation (8 atoms, 5×5×5 k-mesh, 3 steps): 2.1 min on 16 vCPUs (AMD EPYC).", "VASP, SCAN single point with band energies (8 atoms, 250 k-points, bands at 115 k-points): 5.2 min on 16 vCPUs (AMD EPYC).", "Together these used 2.9 vCPU-hours."]}}